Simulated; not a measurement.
{"formula": "CdAl4Sb4S", "space_group": "R3m", "property": "band gap under pressure", "method": {"name": "r²SCAN+rVV10, from cells of slightly less and more volume with the shape and atoms relaxed, at 0 K", "program": "dft", "known_error": "In our tests of r²SCAN on nine mostly stiff crystals without moments, the gap's dE/d ln V was on average 1.0 eV from the measured one and its dE/dP 7 meV per GPa, though a soft crystal's error per GPa can be many times that."}, "notes": ["The slopes leave out spin–orbit coupling, which can change them.", "The remaining notes are on the crystal's structure and ground state.", "Without spin–orbit coupling, a narrow gap in r²SCAN+rVV10 of a compound of Sb, Te, Hg or Tl can be too wide as well as too narrow.", "With spin–orbit coupling a gap in r²SCAN+rVV10 is usually too narrow, so it needn't be nearer the real one than the gap without."], "values": {"gap_slope_with_pressure_meV_per_GPa": 21.6, "gap_slope_with_log_volume_eV": -1.23, "least_direct_gap_slope_with_log_volume_eV": -1.23, "hydrostatic_bulk_modulus_GPa": 57.1}, "structure": {"cell": {"a": 4.325, "c": 52.529}, "sites": [["Cd", "3a", 0, 0, 0], ["Al", "3a", 0, 0, 0.1961], ["Al", "3a", 0, 0, 0.3936], ["Al", "3a", 0, 0, 0.5973], ["Al", "3a", 0, 0, 0.7948], ["Sb", "3a", 0, 0, 0.1452], ["Sb", "3a", 0, 0, 0.5465], ["Sb", "3a", 0, 0, 0.744], ["Sb", "3a", 0, 0, 0.9475], ["S", "3a", 0, 0, 0.3504]], "relaxed_in": "r²SCAN+rVV10", "starting_structure": "a calculated one, made by putting other elements into a structure from the Materials Project or the Crystallography Open Database and relaxing it with the learned potential PET-OMat"}, "ground_state": {"method": "r²SCAN+rVV10", "program": "dft", "energy_above_hull_meV_per_atom": 16, "band_gap_eV": 0.99, "band_gap_with_spin_orbit_eV": 0.79, "magnetic_order": "none"}, "notes_on_the_results": {"notes": ["With 2% less and more volume (steps of 0.02 in ln V), and the shape and atoms relaxed, the pressure changes by +1.19 and −1.09 GPa, which is a bulk modulus of 57.1 GPa. Each 1% of volume changes a by 0.34% and c by 0.32%.", "The r²SCAN+rVV10 gap changes by +21 meV when squeezed and by −29 meV when stretched, so dE/d ln V is −1.23 eV and dE/dP is 21.6 meV per GPa.", "The gap stays direct, so the least direct gap has nearly the same slope."]}, "run_times": {"this_property": ["r²SCAN+rVV10 relaxation in a fixed cell, 5 runs (10 atoms, 169 k-points): from 6 s (1 step) to 16 s (5 steps) on 16 vCPUs (AMD EPYC), summing to 52 s.", "r²SCAN+rVV10 single point with band energies, 3 runs (10 atoms, bands at 25 k-points): from 11 s (49 k-points) to 13 s (100 k-points) on 4 vCPUs (AMD EPYC), summing to 36 s.", "Together these used 16 vCPU-minutes."]}}